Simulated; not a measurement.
{"material": "Si₀.₅₃₁₂₅Ge₀.₄₆₈₇₅/Ge on Si₀.₅Ge₀.₅(001)", "family": "junctions of silicon, germanium and tin", "design": {"substrate": "Si0.5Ge0.5", "face": "001", "first": "Si0.53125Ge0.46875", "second": "Ge"}, "junction": "Si₀.₅₃₁₂₅Ge₀.₄₆₈₇₅/Ge on Si₀.₅Ge₀.₅(001)", "substrate": "Si0.5Ge0.5", "face": "001", "method": "VASP. Each layer is strained to the substrate's lattice and relaxed in r²SCAN+rVV10. Its band edges are HSE06's, plus the shift that spin–orbit coupling gives the valence edge in r²SCAN. A superlattice of the two, relaxed in r²SCAN, lines them up. An alloy's conduction edge is the centre of its lowest unfolded valley. Its valence edge comes from the centre of its cell's three top levels, split again by the standard three-band formula, with its parents' calculated splitting under this strain and the cell's own strength of spin–orbit coupling.", "check_against_measurements": {"summary": "Against 19 measured junctions on (001), the barrier for holes missed by 0.10 eV on average, which passed narrowly. Most were measured by only one laboratory each, 17 have pure silicon as one side, and only three differ in tin, by up to 10%. The four barriers for electrons all join silicon to alloys with at most 35% germanium, so those in germanium-rich or tin alloys are unchecked, as are junctions of germanium with its tin alloys, the (110) face and the gaps.", "properties": {"barrier for holes": {"bar": "met", "least_change_taken_as_resolved": "0.2 eV"}, "barrier for electrons": {"bar": "missed, with only four measured junctions against the six needed, though those were 0.05 eV off on average", "least_change_taken_as_resolved": "0.2 eV"}}}, "limits": "The atoms are at rest and the interfaces abrupt. Each layer is taken as coherent and uniform, whether or not it could be grown so. This method's gaps are mostly too small, by up to about 0.3 eV in cubic III–V compounds, 0.5 in cubic II–VI ones and 0.9 in ZnO, so it can close a narrow gap that is really open. Against the centre of the top levels in cells of 256 atoms, in r²SCAN without spin–orbit coupling, an alloy's valence edge was mostly within 0.04 eV, but up to 0.12 too low in alloys of very unlike anions, whose highest, partly localised level lay up to 0.18 above it. The small cell also mixes the valleys, so the conduction edge can lie 0.3 eV above the cell's lowest level, and is then uncertain by about 0.1.", "definition": "A barrier is the step in energy that a carrier meets in passing from the first layer into the second, as the mean of the superlattice's two interfaces. For electrons it is the second layer's conduction edge less the first's, and for holes the first layer's valence edge less the second's.", "barriers_eV": {"HSE06": {"electrons": 0.27, "holes": -0.498}, "HSE06 with spin–orbit coupling": {"electrons": 0.27, "holes": -0.545}}, "alignment_as_calculated": "of type II, with electrons in the first layer and holes in the second, whose edges lie 0.41 eV apart", "first_layer": {"material": "Si0.53125Ge0.46875", "cell": "one special quasirandom structure of 32 atoms", "unstrained_a_by_Vegards_law_A": 5.534, "mean_strain_in_plane_percent": 0.13, "strain_along_growth_axis_percent": -0.35, "mean_tensile_stress_in_plane_GPa": 0.5, "mean_bond_lengths_A": {"Ge–Ge": 2.438, "Si–Ge": 2.398, "Si–Si": 2.36}, "band_gap_eV": {"HSE06": 1.006, "HSE06 with spin–orbit coupling": 0.955}, "HSE06_valleys_above_conduction_edge_eV": {"Δ": [0.08, 0.08, 0.0], "X": [0.2, 0.21, 0.13], "L": [0.5, 0.52, 0.52, 0.51], "Γ": [1.58]}, "splitting_of_top_two_valence_bands_from_its_parents_under_this_strain_eV": 0.011, "small_cells_own_highest_level_above_the_valence_edge_eV": -0.0, "structure_before_relaxing": {"cell_A": [[7.836, 0.0, 0.0], [0.0, 7.836, 0.0], [0.0, 0.0, 11.055]], "symbols": ["Ge", "Si", "Si", "Ge", "Ge", "Si", "Ge", "Si", "Ge", "Si", "Si", "Si", "Si", "Si", "Ge", "Ge", "Si", "Ge", "Si", "Si", "Si", "Ge", "Ge", "Ge", "Si", "Ge", "Si", "Ge", "Si", "Ge", "Ge", "Si"], "positions_A": [[0.0, 0.0, 0.691], [1.959, 0.0, 2.073], [1.959, 1.959, 3.455], [0.0, 1.959, 4.836], [0.0, 0.0, 6.218], [1.959, 0.0, 7.6], [1.959, 1.959, 8.982], [0.0, 1.959, 10.364], [0.0, 3.918, 0.691], [1.959, 3.918, 2.073], [1.959, 5.877, 3.455], [0.0, 5.877, 4.836], [0.0, 3.918, 6.218], [1.959, 3.918, 7.6], [1.959, 5.877, 8.982], [0.0, 5.877, 10.364], [3.918, 0.0, 0.691], [5.877, 0.0, 2.073], [5.877, 1.959, 3.455], [3.918, 1.959, 4.836], [3.918, 0.0, 6.218], [5.877, 0.0, 7.6], [5.877, 1.959, 8.982], [3.918, 1.959, 10.364], [3.918, 3.918, 0.691], [5.877, 3.918, 2.073], [5.877, 5.877, 3.455], [3.918, 5.877, 4.836], [3.918, 3.918, 6.218], [5.877, 3.918, 7.6], [5.877, 5.877, 8.982], [3.918, 5.877, 10.364]]}, "structure_after_relaxing": {"cell_A": [[7.836, 0.0, 0.0], [0.0, 7.836, 0.0], [0.0, 0.0, 11.029]], "symbols": ["Ge", "Si", "Si", "Ge", "Ge", "Si", "Ge", "Si", "Ge", "Si", "Si", "Si", "Si", "Si", "Ge", "Ge", "Si", "Ge", "Si", "Si", "Si", "Ge", "Ge", "Ge", "Si", "Ge", "Si", "Ge", "Si", "Ge", "Ge", "Si"], "positions_A": [[0.031, 0.03, 0.712], [1.985, -0.001, 2.1], [1.999, 1.962, 3.426], [0.015, 1.985, 4.791], [0.03, -0.03, 6.18], [1.987, 0.001, 7.555], [1.94, 1.963, 8.926], [0.017, 1.959, 10.34], [0.031, 3.889, 0.712], [1.989, 3.918, 2.094], [1.943, 5.873, 3.427], [0.015, 5.851, 4.792], [0.029, 3.946, 6.18], [1.963, 3.918, 7.534], [2.002, 5.874, 8.926], [0.017, 5.878, 10.338], [3.888, -0.028, 0.713], [5.851, -0.001, 2.102], [5.839, 1.962, 3.478], [3.904, 1.96, 4.825], [3.889, 0.028, 6.182], [5.847, 0.001, 7.557], [5.895, 1.964, 8.985], [3.9, 1.963, 10.388], [3.888, 3.946, 0.712], [5.846, 3.918, 2.095], [5.893, 5.872, 3.478], [3.903, 5.877, 4.827], [3.89, 3.891, 6.182], [5.873, 3.918, 7.536], [5.835, 5.873, 8.985], [3.9, 5.874, 10.388]]}}, "second_layer": {"material": "Ge", "cell": "four atoms", "unstrained_a_by_Vegards_law_A": 5.65, "mean_strain_in_plane_percent": -1.93, "strain_along_growth_axis_percent": 1.45, "mean_tensile_stress_in_plane_GPa": -3.0, "mean_bond_lengths_A": {"Ge–Ge": 2.427}, "band_gap_eV": {"HSE06": 0.778, "HSE06 with spin–orbit coupling": 0.681}, "HSE06_valleys_above_conduction_edge_eV": {"L": [0.0, 0.0, 0.0, 0.0], "Δ": [0.03, 0.03, 0.36], "X": [0.25, 0.25, 0.54], "Γ": [0.27]}, "r2SCAN_splitting_of_top_two_valence_bands_eV": 0.123, "structure_before_relaxing": {"cell_A": [[3.918, 0.0, 0.0], [0.0, 3.918, 0.0], [0.0, 0.0, 5.754]], "symbols": ["Ge", "Ge", "Ge", "Ge"], "positions_A": [[0.0, 0.0, 0.719], [1.959, 0.0, 2.158], [1.959, 1.959, 3.597], [0.0, 1.959, 5.035]]}, "structure_after_relaxing": {"cell_A": [[3.918, 0.0, 0.0], [0.0, 3.918, 0.0], [0.0, 0.0, 5.732]], "symbols": ["Ge", "Ge", "Ge", "Ge"], "positions_A": [[0.0, -0.0, 0.716], [1.959, 0.0, 2.149], [1.959, 1.959, 3.582], [-0.0, 1.959, 5.015]]}}, "superlattice_before_relaxing": {"cell_A": [[7.836, 0.0, 0.0], [0.0, 7.836, 0.0], [0.0, 0.0, 33.74]], "symbols": ["Ge", "Si", "Si", "Ge", "Ge", "Si", "Ge", "Si", "Ge", "Si", "Si", "Si", "Si", "Si", "Ge", "Ge", "Si", "Ge", "Si", "Si", "Si", "Ge", "Ge", "Ge", "Si", "Ge", "Si", "Ge", "Si", "Ge", "Ge", "Si", "Ge", "Si", "Si", "Ge", "Ge", "Si", "Si", "Si", "Si", "Ge", "Si", "Si", "Si", "Ge", "Si", "Ge", "Ge", "Ge", "Ge", "Ge", "Ge", "Ge", "Ge", "Ge", "Ge", "Ge", "Ge", "Ge", "Ge", "Ge", "Ge", "Ge", "Ge", "Ge", "Ge", "Ge", "Ge", "Ge", "Ge", "Ge", "Ge", "Ge", "Ge", "Ge", "Ge", "Ge", "Ge", "Ge", "Ge", "Ge", "Ge", "Ge", "Ge", "Ge", "Ge", "Ge", "Ge", "Ge", "Ge", "Ge", "Ge", "Ge", "Ge", "Ge"], "positions_A": [[0.031, 0.03, 0.712], [1.985, 7.835, 2.1], [1.999, 1.962, 3.426], [0.015, 1.985, 4.791], [0.03, 7.807, 6.18], [1.987, 0.001, 7.555], [1.94, 1.963, 8.926], [0.017, 1.959, 10.34], [0.031, 3.889, 0.712], [1.989, 3.918, 2.094], [1.943, 5.873, 3.427], [0.015, 5.851, 4.792], [0.029, 3.946, 6.18], [1.963, 3.918, 7.534], [2.002, 5.874, 8.926], [0.017, 5.878, 10.338], [3.888, 7.808, 0.713], [5.851, 7.835, 2.102], [5.839, 1.962, 3.478], [3.904, 1.96, 4.825], [3.889, 0.028, 6.182], [5.847, 0.001, 7.557], [5.895, 1.964, 8.985], [3.9, 1.963, 10.388], [3.888, 3.946, 0.712], [5.846, 3.918, 2.095], [5.893, 5.872, 3.478], [3.903, 5.877, 4.827], [3.89, 3.891, 6.182], [5.873, 3.918, 7.536], [5.835, 5.873, 8.985], [3.9, 5.874, 10.388], [0.031, 0.03, 11.742], [1.985, 7.835, 13.129], [1.999, 1.962, 14.455], [0.015, 1.985, 15.821], [0.031, 3.889, 11.741], [1.989, 3.918, 13.123], [1.943, 5.873, 14.456], [0.015, 5.851, 15.821], [3.888, 7.808, 11.743], [5.851, 7.835, 13.131], [5.839, 1.962, 14.507], [3.904, 1.96, 15.854], [3.888, 3.946, 11.741], [5.846, 3.918, 13.125], [5.893, 5.872, 14.508], [3.903, 5.877, 15.856], [0.0, 0.0, 17.26], [1.959, 0.0, 18.693], [1.959, 1.959, 20.126], [0.0, 1.959, 21.559], [0.0, 0.0, 22.992], [1.959, 0.0, 24.425], [1.959, 1.959, 25.858], [0.0, 1.959, 27.291], [0.0, 0.0, 28.724], [1.959, 0.0, 30.157], [1.959, 1.959, 31.59], [0.0, 1.959, 33.023], [0.0, 3.918, 17.26], [1.959, 3.918, 18.693], [1.959, 5.877, 20.126], [0.0, 5.877, 21.559], [0.0, 3.918, 22.992], [1.959, 3.918, 24.425], [1.959, 5.877, 25.858], [0.0, 5.877, 27.291], [0.0, 3.918, 28.724], [1.959, 3.918, 30.157], [1.959, 5.877, 31.59], [0.0, 5.877, 33.023], [3.918, 0.0, 17.26], [5.877, 0.0, 18.693], [5.877, 1.959, 20.126], [3.918, 1.959, 21.559], [3.918, 0.0, 22.992], [5.877, 0.0, 24.425], [5.877, 1.959, 25.858], [3.918, 1.959, 27.291], [3.918, 0.0, 28.724], [5.877, 0.0, 30.157], [5.877, 1.959, 31.59], [3.918, 1.959, 33.023], [3.918, 3.918, 17.26], [5.877, 3.918, 18.693], [5.877, 5.877, 20.126], [3.918, 5.877, 21.559], [3.918, 3.918, 22.992], [5.877, 3.918, 24.425], [5.877, 5.877, 25.858], [3.918, 5.877, 27.291], [3.918, 3.918, 28.724], [5.877, 3.918, 30.157], [5.877, 5.877, 31.59], [3.918, 5.877, 33.023]]}, "superlattice_after_relaxing": {"cell_A": [[7.836, 0.0, 0.0], [0.0, 7.836, 0.0], [0.0, 0.0, 33.74]], "symbols": ["Ge", "Si", "Si", "Ge", "Ge", "Si", "Ge", "Si", "Ge", "Si", "Si", "Si", "Si", "Si", "Ge", "Ge", "Si", "Ge", "Si", "Si", "Si", "Ge", "Ge", "Ge", "Si", "Ge", "Si", "Ge", "Si", "Ge", "Ge", "Si", "Ge", "Si", "Si", "Ge", "Ge", "Si", "Si", "Si", "Si", "Ge", "Si", "Si", "Si", "Ge", "Si", "Ge", "Ge", "Ge", "Ge", "Ge", "Ge", "Ge", "Ge", "Ge", "Ge", "Ge", "Ge", "Ge", "Ge", "Ge", "Ge", "Ge", "Ge", "Ge", "Ge", "Ge", "Ge", "Ge", "Ge", "Ge", "Ge", "Ge", "Ge", "Ge", "Ge", "Ge", "Ge", "Ge", "Ge", "Ge", "Ge", "Ge", "Ge", "Ge", "Ge", "Ge", "Ge", "Ge", "Ge", "Ge", "Ge", "Ge", "Ge", "Ge"], "positions_A": [[0.024, 0.006, 0.714], [1.985, 7.835, 2.091], [1.995, 1.963, 3.418], [0.016, 1.986, 4.791], [0.031, 7.804, 6.176], [1.988, 0.001, 7.552], [1.94, 1.964, 8.922], [0.019, 1.96, 10.337], [0.023, 3.911, 0.712], [1.991, 3.917, 2.081], [1.949, 5.871, 3.418], [0.016, 5.85, 4.783], [0.031, 3.948, 6.175], [1.964, 3.918, 7.53], [2.004, 5.873, 8.921], [0.019, 5.877, 10.336], [3.894, 7.83, 0.715], [5.849, 7.835, 2.107], [5.842, 1.963, 3.479], [3.901, 1.96, 4.818], [3.887, 0.03, 6.179], [5.846, 0.001, 7.555], [5.896, 1.965, 8.984], [3.899, 1.966, 10.39], [3.893, 3.923, 0.701], [5.842, 3.918, 2.096], [5.887, 5.871, 3.479], [3.901, 5.876, 4.828], [3.888, 3.888, 6.178], [5.873, 3.918, 7.53], [5.834, 5.872, 8.984], [3.898, 5.871, 10.388], [0.035, 0.032, 11.738], [1.987, 7.836, 13.13], [2.001, 1.958, 14.464], [0.009, 1.959, 15.819], [0.035, 3.887, 11.739], [1.985, 3.919, 13.134], [1.939, 5.878, 14.464], [0.009, 5.879, 15.831], [3.886, 7.807, 11.738], [5.85, 7.836, 13.12], [5.84, 1.958, 14.5], [3.913, 1.959, 15.85], [3.886, 3.948, 11.749], [5.852, 3.919, 13.124], [5.901, 5.878, 14.501], [3.913, 5.878, 15.839], [0.006, -0.024, 17.239], [1.957, 0.0, 18.688], [1.952, 1.959, 20.121], [-0.001, 1.959, 21.56], [-0.0, -0.002, 22.99], [1.958, -0.0, 24.426], [1.957, 1.959, 25.863], [-0.002, 1.959, 27.302], [-0.004, 0.0, 28.74], [1.965, -0.0, 30.163], [1.971, 1.957, 31.597], [0.005, 1.958, 33.013], [0.006, 3.943, 17.238], [1.957, 3.918, 18.688], [1.963, 5.877, 20.121], [-0.001, 5.877, 21.551], [-0.0, 3.92, 22.99], [1.958, 3.918, 24.426], [1.958, 5.877, 25.863], [-0.002, 5.876, 27.302], [-0.004, 3.917, 28.742], [1.966, 3.918, 30.166], [1.965, 5.878, 31.597], [0.005, 5.877, 33.026], [3.914, 0.025, 17.253], [5.882, 0.0, 18.678], [5.886, 1.959, 20.114], [3.92, 1.959, 21.548], [3.919, 0.002, 22.99], [5.878, -0.0, 24.426], [5.879, 1.959, 25.861], [3.919, 1.959, 27.294], [3.92, -0.001, 28.727], [5.869, -0.0, 30.175], [5.861, 1.957, 31.613], [3.908, 1.955, 33.073], [3.914, 3.894, 17.252], [5.881, 3.918, 18.677], [5.875, 5.877, 20.114], [3.92, 5.877, 21.557], [3.919, 3.916, 22.989], [5.878, 3.918, 24.426], [5.878, 5.877, 25.861], [3.919, 5.877, 27.294], [3.92, 3.919, 28.728], [5.868, 3.918, 30.177], [5.867, 5.878, 31.614], [3.909, 5.88, 33.061]]}, "run_times": ["r²SCAN+rVV10 relaxation of a strained layer in VASP, 2 runs (4 to 32 atoms): 169 to 1,886 s each on 16 vCPUs (AMD EPYC, Intel Xeon).", "r²SCAN and HSE06 levels of a strained layer in VASP, 2 runs (4 to 32 atoms): 235 to 1,821 s each on 16 vCPUs (AMD EPYC).", "r²SCAN levels of a strained layer, without and with spin–orbit coupling, in VASP, 2 runs (4 to 32 atoms): 37 to 638 s each on 16 vCPUs (AMD EPYC, Intel Xeon).", "r²SCAN relaxation of the superlattice in VASP (96 atoms): 1,000 s on 60 vCPUs (AMD EPYC)."]}